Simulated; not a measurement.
{"material": "Two layers of WSiGeN₄ (N–Si–N–W–N–Ge–N from the bottom), parallel", "series": ["One layer on WSiGeN₄ (N–Si–N–W–N–Ge–N from the bottom), parallel, on a common lattice: the upper layer changes", "WSiGeN₄ (N–Si–N–W–N–Ge–N from the bottom) on one layer, parallel, on a common lattice: the lower layer changes"], "method": "Plane-wave PAW DFT in VASP, with static nuclei and a dipole correction, for a free-standing stack. It's relaxed in r²SCAN+rVV10 at 550 eV and 15×15 k-points, and again in each of rev-vdW-DF2, optB86b-vdW and LDA, on that method's own lattice. The lattice is the lone layer's. HSE06-D3(BJ) gives single points on the r²SCAN+rVV10 structures, at 450 eV and 6×6 k-points. Levels are generalised Kohn–Sham ones, on the mesh and the lines of symmetry, or for HSE06 on its mesh and at the main method's edges and valleys. Spin–orbit coupling is left out unless it's named, and starts with spin were tried in r²SCAN+rVV10. Each layer's type of structure is assumed, and it may never have been made in that form. The whole upper layer is shifted along the cell's long diagonal, and at each shift only its mean place in the plane is held. Each stacking keeps its symmetry, which in the hollows is threefold. Barriers and stresses are read from a Fourier series through those energies and slopes. Real bilayers switch by moving their walls, so the barrier gives no coercive field. The FFT grids are set by hand, so that compared runs share them, and VASP warns wherever one is under its accurate size.", "definitions": "In the eclipsed stacking the facing anions lie over each other, and the hollow ones are a third and two thirds of the cell's long diagonal from it. A stacking's letters are its planes' sites from the bottom, with capitals for the anions and a space between layers. Two layers are parallel if the sites run the same way from the first plane of each to its second. The binding energy is against the layers alone on the same lattice, per area of one interface, and a spacing is between the facing planes of atoms. The potential's step is the electrostatic potential in the vacuum above less that below, and so is positive where the dipole points up. An electron's vacuum level is that much higher below than above. The polarisation is the dipole per area, which is ε₀ times the step. The moved electrons are those that cross the middle of a gap as the layers are put together.", "known_errors": ["Against measurements, r²SCAN+rVV10's mean absolute error, as a share of their mean, is 16% for the steps of BN's and four dichalcogenides' parallel stacks of 2 to 6 layers (chiefly Wang et al., arXiv:2108.07659, and Cao et al., arXiv:2407.20303; 14 values, mostly too low; 18% in changes between like cases, with 13 of 16 the right way; mark met); 2.8% for a BN bilayer's steps up to 1.7 GPa (arXiv:2609.30491; 5 values, mostly too high; 13% in changes between like cases, with 10 of 10 the right way; mark met); 6% for the splittings at K between the layers of WSe₂ (2 values; 36% in changes between like cases, with 1 of 1 the right way; mark met); 7% for bilayers' shear modes (10 values, mostly too low; 29% in changes between like cases, with 4 of 4 the right way; mark met); 6% for their breathing modes (7 values, mostly too low; 48% in changes between like cases, with 5 of 5 the right way; mark met); 51% for a shear wall's width in WS₂ (Weston et al., arXiv:1911.12664, who don't define it; 1 value, too high; mark missed); 0.3% for hexagonal layers' lattice constants, against their bulk crystals' (11 values, mostly too high; 2.2% in changes between like cases, with 53 of 53 the right way; mark met); 1.6% for the distances between layers' middles, against their bulk crystals' (13 values, mostly too high; 3.4% in changes between like cases, with 67 of 67 the right way; mark met). The marks are our own, and were set beforehand.", "Barriers and binding energies weren't checked against measurements. In an early sample of these bilayers, the bridge's energy differs from the RPA's by 6% (40 cases, and 30% at worst) in r²SCAN+rVV10, and by 77% (40 cases, mostly above, and 124% at worst) in HSE06-D3(BJ). Neither the RPA nor HSE06-D3(BJ) has its own spacings, on which that energy depends steeply.", "The LDA has no long-range dispersion. Its binding energies in an early sample of bilayers differ from r²SCAN+rVV10's by 34% (144 cases, mostly below, and 50% at worst).", "In an early sample, Quantum ESPRESSO differs from VASP by 7% (47 cases, mostly below, and at worst −9.9 against +1.9 mV) in the step, and 11% (56 cases, mostly below, and 18% at worst) in the bridge's energy. Each such percentage is the sum of the differences' sizes over the sum of the values'. A later case can differ by more than the sample's worst.", "A Janus layer's own step differs between the codes through Quantum ESPRESSO's potentials, which were made for PBE. In one MoSSe layer its step is 11% under VASP's with PseudoDojo's and 5% over with SG15's, while harder potentials move VASP's by under 2%.", "Band edges and gaps weren't checked against measurements. These methods' gaps, HSE06's included, are usually under a free layer's quasiparticle gap."], "layers_from_the_bottom": [{"layer": "WSiGeN₄ (N–Si–N–W–N–Ge–N from the bottom)", "structure": "of MoSi₂N₄'s type", "r²SCAN+rVV10": {"own_lattice_constant_A": 2.945, "strain_percent": 0.0, "size_of_its_own_step_V": 0.501}}], "symmetry": "The two hollow stackings aren't related by symmetry, so they can differ in energy, and their dipoles needn't be opposite.", "lattice_constant_A": {"r²SCAN+rVV10": 2.945, "rev-vdW-DF2": 2.959, "optB86b-vdW": 2.957, "LDA": 2.932}, "binding_energy_in_the_lower_hollow_meV_per_A2": {"r²SCAN+rVV10": 27.89, "LDA": 10.65}, "stackings": {"first hollow": {"sites": "AbBcBbA BcCaCcB", "spacing_A": {"r²SCAN+rVV10": 2.935, "rev-vdW-DF2": 2.958, "optB86b-vdW": 2.944, "LDA": 2.949}, "potential's_step_mV": {"r²SCAN+rVV10": -900.9, "rev-vdW-DF2": -903.7, "optB86b-vdW": -895.2, "LDA": -878.3, "HSE06-D3(BJ)": -909.5}, "upward_force_left_on_the_upper_layer_eV_per_A_per_cell": {"HSE06-D3(BJ)": -0.065}, "electrons_moved_up_1e12_per_cm2": {"r²SCAN+rVV10": [-1.96]}, "shear_mode_of_rigid_layers_per_cm": {"r²SCAN+rVV10": 14.9, "rev-vdW-DF2": 13.6, "optB86b-vdW": 13.9, "LDA": 13.2}, "breathing_mode_of_rigid_layers_per_cm": {"r²SCAN+rVV10": 27.2, "rev-vdW-DF2": 25.4, "optB86b-vdW": 25.9, "LDA": 22.4}, "gap_eV": {"r²SCAN+rVV10": 1.404, "rev-vdW-DF2": 1.266, "rev-vdW-DF2 with spin–orbit coupling": 1.236, "optB86b-vdW": 1.279, "LDA": 1.253, "HSE06": 1.803}, "valence_and_conduction_edges_against_the_vacuum_above_eV": {"r²SCAN+rVV10": [-5.55, -4.146], "rev-vdW-DF2": [-5.714, -4.448], "rev-vdW-DF2 with spin–orbit coupling": [-5.726, -4.49], "optB86b-vdW": [-5.67, -4.391], "LDA": [-5.673, -4.419], "HSE06": [-5.84, -4.037]}, "their_places": {"r²SCAN+rVV10": ["Γ, with 3% and 97% on the layers from the bottom", "K, with 100% and 0% on the layers from the bottom"], "rev-vdW-DF2 with spin–orbit coupling": ["0.03 of the way from Γ to K, with 3% and 97% on the layers from the bottom", "K, with 100% and 0% on the layers from the bottom"], "HSE06": ["Γ, with 2% and 98% on the layers from the bottom", "K, with 100% and 0% on the layers from the bottom"]}}, "second hollow": {"sites": "AbBcBbA CaAbAaC", "energy_over_the_first_hollow_meV_per_cell": {"r²SCAN+rVV10": -4.97, "rev-vdW-DF2": -5.69, "optB86b-vdW": -5.77, "LDA": -6.61, "HSE06-D3(BJ)": -7.61}, "spacing_A": {"r²SCAN+rVV10": 2.909, "rev-vdW-DF2": 2.922, "optB86b-vdW": 2.91, "LDA": 2.893}, "potential's_step_mV": {"r²SCAN+rVV10": -1149.3, "rev-vdW-DF2": -1151.8, "optB86b-vdW": -1149.4, "LDA": -1146.9, "HSE06-D3(BJ)": -1155.3}, "upward_force_left_on_the_upper_layer_eV_per_A_per_cell": {"HSE06-D3(BJ)": -0.072}, "electrons_moved_up_1e12_per_cm2": {"r²SCAN+rVV10": [2.94]}, "shear_mode_of_rigid_layers_per_cm": {"r²SCAN+rVV10": 16.2, "rev-vdW-DF2": 15.3, "optB86b-vdW": 15.5, "LDA": 15.5}, "breathing_mode_of_rigid_layers_per_cm": {"r²SCAN+rVV10": 26.8, "rev-vdW-DF2": 25.2, "optB86b-vdW": 25.6, "LDA": 22.8}, "gap_eV": {"r²SCAN+rVV10": 1.159, "rev-vdW-DF2": 1.022, "rev-vdW-DF2 with spin–orbit coupling": 0.992, "optB86b-vdW": 1.03, "LDA": 0.988, "HSE06": 1.56}, "valence_and_conduction_edges_against_the_vacuum_above_eV": {"r²SCAN+rVV10": [-5.554, -4.394], "rev-vdW-DF2": [-5.718, -4.696], "rev-vdW-DF2 with spin–orbit coupling": [-5.73, -4.738], "optB86b-vdW": [-5.675, -4.645], "LDA": [-5.676, -4.688], "HSE06": [-5.843, -4.283]}, "their_places": {"r²SCAN+rVV10": ["Γ, with 2% and 98% on the layers from the bottom", "K, with 100% and 0% on the layers from the bottom"], "rev-vdW-DF2 with spin–orbit coupling": ["0.03 of the way from Γ to K, with 2% and 98% on the layers from the bottom", "K, with 100% and 0% on the layers from the bottom"], "HSE06": ["Γ, with 1% and 99% on the layers from the bottom", "K, with 100% and 0% on the layers from the bottom"]}}, "bridge": {"sites": "midway between the hollows", "energy_over_the_first_hollow_meV_per_cell": {"r²SCAN+rVV10": 12.51, "LDA": 8.74, "HSE06-D3(BJ)": 16.26}, "spacing_A": {"r²SCAN+rVV10": 3.014, "LDA": 3.036}, "potential's_step_mV": {"r²SCAN+rVV10": -1013.6, "LDA": -992.0, "HSE06-D3(BJ)": -1020.8}, "upward_force_left_on_the_upper_layer_eV_per_A_per_cell": {"HSE06-D3(BJ)": -0.06}}, "eclipsed": {"sites": "AbBcBbA AbBcBbA", "energy_over_the_first_hollow_meV_per_cell": {"r²SCAN+rVV10": 70.1, "rev-vdW-DF2": 57.85, "optB86b-vdW": 60.79, "LDA": 44.3, "HSE06-D3(BJ)": 95.05}, "spacing_A": {"r²SCAN+rVV10": 3.461, "rev-vdW-DF2": 3.467, "optB86b-vdW": 3.449, "LDA": 3.608}, "potential's_step_mV": {"r²SCAN+rVV10": -996.2, "rev-vdW-DF2": -991.0, "optB86b-vdW": -985.4, "LDA": -971.5, "HSE06-D3(BJ)": -1002.6}, "upward_force_left_on_the_upper_layer_eV_per_A_per_cell": {"HSE06-D3(BJ)": -0.058}}}, "sliding_between_the_hollows": {"change_in_the_step_from_the_first_to_the_second_mV": {"r²SCAN+rVV10": -248.4, "rev-vdW-DF2": -248.1, "optB86b-vdW": -254.2, "LDA": -268.6, "HSE06-D3(BJ)": -245.8}, "half_the_change_in_polarisation_pC_per_m": {"r²SCAN+rVV10": 1.1, "rev-vdW-DF2": 1.098, "optB86b-vdW": 1.126, "LDA": 1.189, "HSE06-D3(BJ)": 1.088}, "methods_agree_on_that_change's_sign": "yes", "methods_agree_on_the_lower_hollow": "yes", "barrier_from_the_lower_hollow_meV_per_cell": {"r²SCAN+rVV10": 17.57, "LDA": 15.5}, "barrier_from_the_lower_hollow_meV_per_A2": {"r²SCAN+rVV10": 2.34, "LDA": 2.082}, "barrier_from_the_higher_hollow_meV_per_cell": {"r²SCAN+rVV10": 12.6, "LDA": 8.89}, "largest_shear_stress_out_of_the_lower_hollow_MPa": {"r²SCAN+rVV10": 667.0, "rev-vdW-DF2": 582.0, "optB86b-vdW": 605.0, "LDA": 586.0}}, "r²SCAN+rVV10_along_the_long_diagonal": {"shift_from_the_eclipsed_stacking_A": [0.0, 0.85, 1.7, 2.125, 2.55, 2.975, 3.4, 4.25], "energy_meV_per_cell": [70.1, 41.63, 0.0, 7.43, 12.51, 4.26, -4.97, 40.97], "spacing_A": [3.461, 3.201, 2.935, 2.988, 3.014, 2.949, 2.909, 3.198], "potential's_step_mV": [-996.2, -976.9, -900.9, -933.3, -1013.6, -1104.3, -1149.3, -1026.1]}, "r²SCAN+rVV10_structure_in_the_second_hollow": {"cell_A": [[2.5501, -1.4723, 0.0], [2.5501, 1.4723, 0.0], [0.0, 0.0, 32.0]], "fractional_positions": {"N": "0.0000 0.0000 0.2308; 0.3333 0.3333 0.2999; 0.3333 0.3333 0.3773; 0.0000 0.0000 0.4545; 0.6667 0.6667 0.5455; 0.0000 0.0000 0.6144; 0.0000 0.0000 0.6918; 0.6667 0.6667 0.7692", "Si": "0.3333 0.3333 0.2456; 0.0000 0.0000 0.5601", "W": "0.6667 0.6667 0.3387; 0.3333 0.3333 0.6532", "Ge": "0.3333 0.3333 0.4351; 0.0000 0.0000 0.7496"}}, "run_times": ["r²SCAN+rVV10 relaxation in VASP, 6 runs (7 to 14 atoms): 170 to 1,276 s each on 16 vCPUs (AMD EPYC, Intel Xeon).", "r²SCAN+rVV10 relaxation in VASP, 6 runs (14 atoms): 1,079 to 1,407 s each on 32 vCPUs (AMD EPYC, Intel Xeon).", "r²SCAN+rVV10 single point and bands in VASP, 2 runs (14 atoms): 339 to 348 s each on 32 vCPUs (AMD EPYC).", "r²SCAN+rVV10 single points in VASP, 2 runs (14 atoms): 1,513 to 1,999 s each on 16 vCPUs (AMD EPYC, Intel Xeon).", "rev-vdW-DF2 relaxation in VASP, 2 runs (7 atoms): 233 to 334 s each on 8 vCPUs (AMD EPYC).", "rev-vdW-DF2 relaxation in VASP, 8 runs (14 atoms): 447 to 1,742 s each on 16 vCPUs (AMD EPYC).", "rev-vdW-DF2 single point and bands in VASP, 2 runs (14 atoms): 181 to 191 s each on 32 vCPUs (AMD EPYC).", "rev-vdW-DF2 single point and bands with spin–orbit coupling in VASP, 2 runs (14 atoms): 1,657 to 2,115 s each on 32 vCPUs (AMD EPYC).", "rev-vdW-DF2 single points in VASP, 2 runs (14 atoms): 466 to 555 s each on 16 vCPUs (AMD EPYC).", "optB86b-vdW relaxation in VASP, 2 runs (7 atoms): 151 to 427 s each on 8 vCPUs (AMD EPYC, Intel Xeon).", "optB86b-vdW relaxation in VASP, 9 runs (14 atoms): 349 to 3,278 s each on 16 vCPUs (AMD EPYC, Intel Xeon).", "optB86b-vdW single point and bands in VASP, 2 runs (14 atoms): 168 to 263 s each on 32 vCPUs (AMD EPYC, Intel Xeon).", "optB86b-vdW single points in VASP, 2 runs (14 atoms): 711 to 952 s each on 16 vCPUs (AMD EPYC, Intel Xeon).", "LDA relaxation in VASP, 2 runs (7 atoms): 128 to 341 s each on 8 vCPUs (AMD EPYC).", "LDA relaxation in VASP, 8 runs (14 atoms): 283 to 1,455 s each on 16 vCPUs (AMD EPYC, Intel Xeon).", "LDA single point and bands in VASP, 2 runs (14 atoms): 148 to 288 s each on 32 vCPUs (AMD EPYC).", "LDA single points in VASP, 2 runs (14 atoms): 422 to 449 s each on 16 vCPUs (AMD EPYC, Intel Xeon).", "HSE06-D3(BJ) single point in VASP, 4 runs (14 atoms): 913 to 3,117 s each on 32 vCPUs (AMD EPYC, Intel Xeon).", "r²SCAN+rVV10 single points with spin in VASP, 2 runs (14 atoms): 1,137 to 1,512 s each on 16 vCPUs (AMD EPYC).", "r²SCAN+rVV10 single points of the layers, together and alone, in VASP, 2 runs (14 atoms): 386 to 397 s each on 16 vCPUs (AMD EPYC)."]}